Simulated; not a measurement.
{"series": "Guests put into the same voids of amorphous Ir₄₅Ta₅₅, in which only the guest changes", "guest": "W", "host": "amorphous Ir₄₅Ta₅₅", "what": "One extra W atom, put in turn into each cell's roomiest void and the roomiest that lies 4.5 Å or more from that, and the lowest way that was found out of the place in which it comes to rest. That can be the site of a host atom, which it has pushed away. These are single hops, often uphill or with neighbours moving too, and not a path across the film.", "method": "Plane-wave PAW DFT in our DFT code, in neutral cells at the host's own lattice, with a Gaussian smearing of 0.1 eV and no vibrational terms. r²SCAN relaxed the atoms to about 0.025 eV/Å, and ran climbing-image elastic bands to 0.06, at the one k-point (¼, ¼, ¼) and without the program's default test that a top has only one unstable direction. Its energies are single points with a search for lower electronic states, on a shifted 2×2×2 mesh, with a smooth cutoff centred on 570 eV, and are extrapolated to no smearing. PBEsol and RPBE have the same structures, scaled to the host's volume in that functional, with no relaxation or search of their own, so a very low barrier can come out negative. They start from r²SCAN's state, or for a foreign guest from V to Ni afresh, with a moment on it.", "search": "The learned potential PET-MAD-S 1.6 let the guest fall, up to six times, to any lower state that it found within 2 Å or behind a barrier under 0.3 eV. It then pulled it in up to 16 directions until it rested in a well 2 Å or more away, and relaxed up to six of those paths. r²SCAN ran up to four of the lowest. From r²SCAN's start, another learned potential then made bands to up to 32 points around the guest, and r²SCAN ran up to three of the lowest. Where r²SCAN met a lower start, both searches proposed again from there, for up to six rounds in all. r²SCAN's lowest band from the last start that moves the guest 1.8 Å or more is given, with any that ends in a well preferred.", "definitions": "The solution energy is the cell's with the guest, less the host's and that of an atom of the guest's element. Where the host relaxed to a lower state once the guest was taken out, that state is the reference (host_settled_by_eV). The barrier is the path's top over its start, and the top over the element is the sum of those two. Any settling of the glass along the path counts in its top and end. An element's reference is its crystal, relaxed in each functional: body-centred cubic W. A rate is (kT/h) exp(−barrier/kT), with that prefactor assumed, for a guest that is already at the start. It ignores the hop back, and so is no rate of diffusion. Neighbours lie within 0.45 Å of the sum of the two covalent radii. Charges and volumes are Bader's, and are null where the program warned of unstable basins at or beside the guest, and for Be, whose charges proved erratic. Moments are Hirshfeld's, and in a host that is otherwise no magnet a small one on the cell alone may be an artefact. atoms_near lists those within 3.6 Å of the guest, by their x, y and z from it in Å. band is at the one k-point, and gives each image's distance of the guest from its start in Å, and its energy in eV. Of the other bands, an unfinished one was usually stopped as too high, so its top is no saddle, and one to no well ends under 0.05 eV below its top. band's_warnings are the program's own codes. estimated_change_at_a_relaxed_volume_eV comes from the pressures and the bulk modulus, and isn't included in any value.", "lab_check": "This missed its check. In 16 scored cases in glasses of metals alone, the main method's mean barrier was on average 48% from the measured activation energy of diffusion (Hahn et al., 1987; Dörner and Mehrer, 1991; Sharma et al., 1994; Faupel et al., 2003; Rigoni et al., 2024), and too low in all, where our mark was 20%. So these single hops' barriers and rates shouldn't be taken for those of long-range diffusion. Changes between guests in one glass were off by a mean of 0.18 eV, or 65% of their measured size, and 8 of the 8 over 0.3 eV had the right sign. Ag's mean barrier in CuZr was 32% over a doubtful measurement that we had set aside beforehand. No solution energy was checked.", "known_errors": "Sites differ, so in nitrides and carbides a case's mean solution energy has a standard error of about 0.24 eV (34% of its typical size), and its mean barrier one of 0.23 eV (18%). In other hosts those are 0.16 eV (26%) and 0.18 eV (16%). A missed path leaves a barrier too high, and a missed site leaves a solution energy too high and usually its barrier too low. A settling of the glass that no run exposed counts as binding, and leaves a solution energy too low. The later rounds of the search lowered the first round's top by over 0.1 eV in 161 of 791 voids. In 5% of hops the motion across the top is chiefly the host's, so the barrier of the guest's own step may differ. In 15 cases, a search twice as hard from another seed moved 90 solution energies by a mean of 0.24 eV (31% of their mean size): 22 down and 14 up by over 0.1 eV, and at worst by 2.0. It moved 88 barriers by a mean of 0.29 eV (22% of their mean size): 22 down and 24 up by over 0.1 eV, and at worst by 2.5. It moved those 15 cases' mean barriers by a mean of 0.16 eV (12% of their mean size). Going from the one k-point to the mesh moved 1309 barriers of voids and vacancies by a mean of 0.05 eV (5% of their mean size), and a 3×3×3 mesh then moved 16 voids' barriers by a mean of 0.02 eV (1% of their mean size). VASP's r²SCAN, on the same structures, differed from 23 barriers by a mean of 0.005 eV (0.5% of their mean size). The test of a top's order left 13 voids' barriers unchanged, 12 of them in metallic glasses. Three more, in trial cells of nitrides, gave no comparison, as the repeat found a lower start. No larger cell was tried.", "the_host": {"cells": "3 periodic cells with no surface, chosen from four or five for a low energy and no strong Bragg peak, though so small a cell can be partly ordered or demixed. Learned potentials quenched them from the melt (NEP89, under 1 GPa, at about 40 and 100 K/ps; PET-MAD-S 1.6 at about 70 K/ps). The learned PET-MAD-S 1.6 annealed each briefly and kept whichever of 630 or more local disturbances, swaps of unlike atoms among them, lowered it, and r²SCAN relaxed it to about zero stress. Such a glass can still settle further, and a deposited film can be more porous, less pure or crystalline.", "atoms_in_a_cell": {"Ir": 45, "Ta": 55}, "in_r²SCAN_without_spin": {"density_g_cm3": 18.39, "one_cell's_rough_bulk_modulus_GPa": 260, "states_at_the_Fermi_level_per_eV_and_atom": 0.63, "mean_Bader_charges_e": {"Ir": -1.43, "Ta": 1.17}}}, "over_the_voids": {"solution_energy_eV": {"count": 6, "mean": {"r²SCAN": 0.84, "PBEsol": 0.49, "RPBE": 0.7}, "r²SCAN's_range": [0.42, 1.41], "r²SCAN's_standard_error": 0.15, "methods'_agreement_beyond_0.05_eV": {"on_each_member's_sign": {"agree": 5, "disagree": 0, "too_close_to_tell": 1}, "on_each_pair's_order": {"agree": 13, "disagree": 2}}}, "barrier_eV": {"count": 6, "mean": {"r²SCAN": 1.62, "PBEsol": 1.67, "RPBE": 1.51}, "r²SCAN's_range": [0.74, 2.49], "r²SCAN's_standard_error": 0.29, "methods'_agreement_beyond_0.05_eV": {"on_each_member's_sign": {"agree": 6, "disagree": 0}, "on_each_pair's_order": {"agree": 14, "disagree": 0, "too_close_to_tell": 1}}}, "top_over_the_element_eV": {"count": 6, "mean": {"r²SCAN": 2.46, "PBEsol": 2.16, "RPBE": 2.21}, "r²SCAN's_range": [1.47, 3.01], "r²SCAN's_standard_error": 0.25, "methods'_agreement_beyond_0.05_eV": {"on_each_member's_sign": {"agree": 6, "disagree": 0}, "on_each_pair's_order": {"agree": 14, "disagree": 0, "too_close_to_tell": 1}}}}, "voids": [{"cell": 1, "took_the_site_of_a_host_atom": "Ir", "solution_energy_eV": {"r²SCAN": 1.41, "PBEsol": 1.22, "RPBE": 1.29}, "barrier_eV": {"r²SCAN": 1.6, "PBEsol": 1.46, "RPBE": 1.44}, "top_over_the_element_eV": {"r²SCAN": 3.01, "PBEsol": 2.69, "RPBE": 2.73}, "end_over_start_eV": {"r²SCAN": 0.23, "PBEsol": 0.1, "RPBE": 0.25}, "log10_of_the_hop's_rate_per_s": {"100 °C": {"r²SCAN": -8.8, "PBEsol": -6.9, "RPBE": -6.5, "spread": 2.3}, "400 °C": {"r²SCAN": 1.1, "PBEsol": 2.2, "RPBE": 2.4, "spread": 1.3}}, "in_r²SCAN": {"start's_distance_from_the_void_Å": 1.3, "at_the_start": {"neighbours": {"Ir": {"count": 2, "shortest_Å": 2.54, "mean_Å": 2.89}, "Ta": {"count": 10, "shortest_Å": 2.51, "mean_Å": 2.96}}, "charge_e": -0.5, "volume_Å³": 19.1, "moment_μB": 0.0, "atoms_near": "Ta -0.02 -0.08 2.51; Ir -0.54 1.86 -1.64; Ta -0.56 -1.84 -1.84; Ta 1.81 0.14 -2.11; Ta 2.57 0.53 1.07; Ta -2.58 -0.04 -1.55; Ta -2.06 -2.12 0.71; Ta -1.11 2.68 0.95; Ta 0.67 -3.00 0.56; Ta 1.58 2.82 -0.24; Ir 2.68 -1.76 -0.56; Ta -3.04 0.57 1.23"}, "host_atoms_displaced_over_1_Å_at_the_start": {"Ir": 1}, "rise_in_the_cell's_pressure_on_insertion_GPa": 2.23, "estimated_change_at_a_relaxed_volume_eV": {"solution_energy": -0.1, "barrier": -0.02}, "at_the_top": {"neighbours": {"Ir": {"count": 3, "shortest_Å": 2.46, "mean_Å": 2.64}, "Ta": {"count": 7, "shortest_Å": 2.55, "mean_Å": 2.84}}, "charge_e": -0.29, "volume_Å³": 17.3, "moment_μB": 0.0}, "moving_most_across_the_top": "Ir, 2.5 Å from the guest", "at_the_end": {"neighbours": {"Ir": {"count": 6, "shortest_Å": 2.76, "mean_Å": 3.0}, "Ta": {"count": 8, "shortest_Å": 2.69, "mean_Å": 3.07}}, "charge_e": 0.16, "volume_Å³": 17.3, "moment_μB": 0.0}, "jump_Å": 2.64, "neighbours_left_behind": 6, "other_atoms_that_moved_over_1_Å": ["Ta 2.4", "Ir 1.9"], "band": [[0.0, 0.0], [0.2, 0.12], [0.5, 0.44], [0.9, 1.3], [1.2, 1.6], [1.4, 1.61], [1.6, 1.47], [1.8, 1.28], [2.3, 0.93], [2.5, 0.47], [2.6, 0.27]], "other_bands'_tops_eV": ["3.42 (unfinished)", "4.06 (unfinished)", "4.22 (unfinished)"], "moved_with_spin": false, "rise_in_the_cell's_pressure_from_start_to_top_GPa": 0.18}}, {"cell": 1, "solution_energy_eV": {"r²SCAN": 1.06, "PBEsol": 0.79, "RPBE": 0.98}, "barrier_eV": {"r²SCAN": 1.31, "PBEsol": 1.4, "RPBE": 1.24}, "top_over_the_element_eV": {"r²SCAN": 2.37, "PBEsol": 2.2, "RPBE": 2.22}, "end_over_start_eV": {"r²SCAN": 0.7, "PBEsol": 0.9, "RPBE": 0.72}, "log10_of_the_hop's_rate_per_s": {"100 °C": {"r²SCAN": -4.8, "PBEsol": -6.0, "RPBE": -3.8, "spread": 2.2}, "400 °C": {"r²SCAN": 3.3, "PBEsol": 2.7, "RPBE": 3.9, "spread": 1.2}}, "in_r²SCAN": {"start's_distance_from_the_void_Å": 0.9, "at_the_start": {"neighbours": {"Ir": {"count": 5, "shortest_Å": 2.74, "mean_Å": 2.85}, "Ta": {"count": 7, "shortest_Å": 2.49, "mean_Å": 2.82}}, "charge_e": -0.16, "volume_Å³": 16.2, "moment_μB": 0.0, "atoms_near": "Ta -2.18 -0.62 1.03; Ta 1.69 0.57 -1.78; Ta 0.54 0.14 2.57; Ta -1.55 -0.06 -2.22; Ir -0.63 2.39 -1.18; Ir 1.33 2.32 0.62; Ta 0.30 -2.56 0.94; Ir 0.46 -1.96 -1.92; Ir -1.18 1.97 1.65; Ta 3.00 0.47 0.83; Ir -1.89 -2.40 -0.82; Ta 2.83 -1.98 -0.73"}, "host_atoms_displaced_over_1_Å_at_the_start": {}, "rise_in_the_cell's_pressure_on_insertion_GPa": 1.84, "estimated_change_at_a_relaxed_volume_eV": {"solution_energy": -0.07, "barrier": -0.05}, "at_the_top": {"neighbours": {"Ir": {"count": 3, "shortest_Å": 2.86, "mean_Å": 3.04}, "Ta": {"count": 7, "shortest_Å": 2.47, "mean_Å": 2.75}}, "charge_e": -0.47, "volume_Å³": 18.3, "moment_μB": 0.0}, "moving_most_across_the_top": "the guest", "at_the_end": {"neighbours": {"Ir": {"count": 5, "shortest_Å": 2.78, "mean_Å": 3.02}, "Ta": {"count": 7, "shortest_Å": 2.43, "mean_Å": 2.74}}, "charge_e": -0.42, "volume_Å³": 17.4, "moment_μB": 0.0}, "jump_Å": 2.02, "neighbours_left_behind": 4, "other_atoms_that_moved_over_1_Å": [], "band": [[0.0, 0.0], [0.3, 0.2], [0.7, 0.92], [1.2, 1.38], [1.6, 1.21], [1.9, 0.91], [2.0, 0.72]], "other_bands'_tops_eV": ["2.06 (unfinished)", "2.27 (unfinished)", "2.30 (unfinished)"], "moved_with_spin": false, "rise_in_the_cell's_pressure_from_start_to_top_GPa": 0.56}}, {"cell": 2, "solution_energy_eV": {"r²SCAN": 0.42, "PBEsol": 0.15, "RPBE": 0.28}, "barrier_eV": {"RPBE": 2.2}, "top_over_the_element_eV": {"PBEsol": 2.57, "RPBE": 2.48}, "end_over_start_eV": {"PBEsol": 1.91, "RPBE": 1.61}, "log10_of_the_hop's_rate_per_s": {"100 °C": {"r²SCAN": -19.9, "PBEsol": -19.8, "RPBE": -16.8, "spread": 3.1}, "400 °C": {"r²SCAN": -5.0, "PBEsol": -5.0, "RPBE": -3.3, "spread": 1.7}}, "in_r²SCAN": {"start's_distance_from_the_void_Å": 0.3, "at_the_start": {"neighbours": {"Ir": {"count": 5, "shortest_Å": 2.53, "mean_Å": 2.73}, "Ta": {"count": 6, "shortest_Å": 2.63, "mean_Å": 2.82}}, "charge_e": 0.12, "volume_Å³": 16.3, "moment_μB": 0.0, "atoms_near": "Ir 1.38 2.12 -0.07; Ta -0.56 -0.54 -2.52; Ir 2.54 -0.37 0.59; Ta -2.22 0.41 1.39; Ir -1.73 -2.04 -0.22; Ir -0.58 -1.55 2.29; Ta 0.98 -2.63 0.57; Ta 0.75 0.86 2.63; Ta -1.09 2.53 -0.88; Ir -2.73 0.33 -1.13; Ta 2.27 0.33 -1.97"}, "host_atoms_displaced_over_1_Å_at_the_start": {"Ir": 1}, "estimated_change_at_a_relaxed_volume_eV": {"solution_energy": -0.08, "barrier": -0.11}, "at_the_top": {"neighbours": {"Ir": {"count": 5, "shortest_Å": 2.5, "mean_Å": 2.73}, "Ta": {"count": 5, "shortest_Å": 2.64, "mean_Å": 2.95}}, "charge_e": 0.4, "volume_Å³": 16.6, "moment_μB": 0.0, "atoms_near": "Ir 0.47 -0.04 2.45; Ir -1.89 -1.30 -1.25; Ta 0.23 0.95 -2.46; Ir 0.65 -1.89 -1.78; Ta -1.48 1.83 1.43; Ta 2.02 -1.61 0.97; Ir -2.08 1.49 -1.11; Ir 2.89 0.76 0.71; Ta -1.99 -1.32 2.05; Ta -0.25 -3.41 0.18; Ir 1.70 3.09 -0.01"}, "moving_most_across_the_top": "the guest", "at_the_end": {"neighbours": {"Ir": {"count": 5, "shortest_Å": 2.54, "mean_Å": 2.67}, "Ta": {"count": 6, "shortest_Å": 2.65, "mean_Å": 2.95}}, "charge_e": 0.21, "volume_Å³": 16.7, "moment_μB": 0.0}, "jump_Å": 2.45, "neighbours_left_behind": 5, "other_atoms_that_moved_over_1_Å": ["Ir 2.2", "Ta 1.4"], "band": [[0.0, 0.0], [0.2, 0.33], [0.8, 1.38], [1.0, 1.99], [1.5], [2.2, 1.83], [2.5, 1.64]], "other_bands'_tops_eV": ["2.17", "2.56", "3.33", "2.81 (unfinished)", "2.87 (unfinished)"], "moved_with_spin": false, "rise_in_the_cell's_pressure_from_start_to_top_GPa": 1.11}}, {"cell": 2, "took_the_site_of_a_host_atom": "Ir", "solution_energy_eV": {"r²SCAN": 0.5, "PBEsol": 0.25, "RPBE": 0.36}, "barrier_eV": {"r²SCAN": 2.49, "PBEsol": 2.45, "RPBE": 2.37}, "top_over_the_element_eV": {"r²SCAN": 3.0, "PBEsol": 2.7, "RPBE": 2.73}, "end_over_start_eV": {"r²SCAN": 0.28, "PBEsol": 0.25, "RPBE": 0.3}, "log10_of_the_hop's_rate_per_s": {"100 °C": {"r²SCAN": -20.8, "PBEsol": -20.2, "RPBE": -19.1, "spread": 1.7}, "400 °C": {"r²SCAN": -5.5, "PBEsol": -5.2, "RPBE": -4.6, "spread": 0.9}}, "in_r²SCAN": {"start's_distance_from_the_void_Å": 2.5, "at_the_start": {"neighbours": {"Ir": {"count": 4, "shortest_Å": 2.57, "mean_Å": 2.93}, "Ta": {"count": 8, "shortest_Å": 2.63, "mean_Å": 2.87}}, "charge_e": -0.32, "volume_Å³": 17.9, "moment_μB": 0.0}, "host_atoms_displaced_over_1_Å_at_the_start": {"Ir": 3}, "rise_in_the_cell's_pressure_on_insertion_GPa": 2.11, "estimated_change_at_a_relaxed_volume_eV": {"solution_energy": -0.07, "barrier": -0.05}, "at_the_top": {"neighbours": {"Ir": {"count": 3, "shortest_Å": 2.45, "mean_Å": 2.57}, "Ta": {"count": 9, "shortest_Å": 2.55, "mean_Å": 3.09}}, "charge_e": 0.01, "volume_Å³": 16.9, "moment_μB": 0.0}, "moving_most_across_the_top": "Ta, 2.9 Å from the guest", "at_the_end": {"neighbours": {"Ir": {"count": 5, "shortest_Å": 2.8, "mean_Å": 3.0}, "Ta": {"count": 9, "shortest_Å": 2.65, "mean_Å": 2.99}}, "charge_e": -0.06, "volume_Å³": 17.8, "moment_μB": 0.0}, "jump_Å": 2.33, "neighbours_left_behind": 5, "other_atoms_that_moved_over_1_Å": ["Ir 2.7", "Ta 2.3"], "band": [[0.0, 0.0], [0.3, 0.2], [0.6, 0.68], [1.1, 1.91], [1.6, 2.49], [1.7, 2.39], [1.7, 2.27], [1.8, 2.33], [2.0, 1.73], [2.2, 0.76], [2.3, 0.27]], "other_bands'_tops_eV": ["3.04", "3.04", "4.50 (unfinished)"], "moved_with_spin": false, "rise_in_the_cell's_pressure_from_start_to_top_GPa": 0.57}}, {"cell": 3, "solution_energy_eV": {"r²SCAN": 0.94, "PBEsol": 0.56, "RPBE": 0.78}, "barrier_eV": {"r²SCAN": 1.12, "PBEsol": 1.33, "RPBE": 1.05}, "top_over_the_element_eV": {"r²SCAN": 2.06, "PBEsol": 1.89, "RPBE": 1.82}, "end_over_start_eV": {"r²SCAN": 0.43, "PBEsol": 0.56, "RPBE": 0.4}, "log10_of_the_hop's_rate_per_s": {"100 °C": {"r²SCAN": -2.2, "PBEsol": -5.1, "RPBE": -1.2, "spread": 3.9}, "400 °C": {"r²SCAN": 4.8, "PBEsol": 3.2, "RPBE": 5.3, "spread": 2.1}}, "in_r²SCAN": {"start's_distance_from_the_void_Å": 1.6, "at_the_start": {"neighbours": {"Ir": {"count": 5, "shortest_Å": 2.56, "mean_Å": 2.81}, "Ta": {"count": 8, "shortest_Å": 2.65, "mean_Å": 3.03}}, "charge_e": 0.19, "volume_Å³": 16.6, "moment_μB": 0.0, "atoms_near": "Ir -1.81 -1.66 0.72; Ta 0.10 -0.60 2.58; Ta 1.94 1.66 -0.87; Ir -2.21 1.00 1.24; Ir 1.46 -1.00 -2.13; Ir -0.06 1.27 -2.48; Ta 2.61 -0.97 0.47; Ta -2.50 0.21 -1.48; Ta -0.75 -2.49 -1.71; Ir 0.34 2.89 1.32; Ta -1.27 2.87 -0.78; Ta 0.39 -3.19 1.14; Ta 2.22 1.24 2.28"}, "host_atoms_displaced_over_1_Å_at_the_start": {"Ir": 4, "Ta": 2}, "rise_in_the_cell's_pressure_on_insertion_GPa": 1.96, "estimated_change_at_a_relaxed_volume_eV": {"solution_energy": -0.07, "barrier": -0.1}, "at_the_top": {"neighbours": {"Ir": {"count": 4, "shortest_Å": 2.5, "mean_Å": 2.84}, "Ta": {"count": 8, "shortest_Å": 2.64, "mean_Å": 3.05}}, "charge_e": 0.06, "volume_Å³": 17.3, "moment_μB": 0.0}, "moving_most_across_the_top": "the guest", "at_the_end": {"neighbours": {"Ir": {"count": 4, "shortest_Å": 2.45, "mean_Å": 2.68}, "Ta": {"count": 8, "shortest_Å": 2.68, "mean_Å": 2.99}}, "charge_e": 0.06, "volume_Å³": 16.6, "moment_μB": 0.0}, "jump_Å": 2.53, "neighbours_left_behind": 7, "other_atoms_that_moved_over_1_Å": ["Ta 2.2", "Ir 1.9", "Ir 1.6", "Ir 1.2", "Ta 1.2", "Ta 1.2", "Ta 1.1", "Ta 1.1", "Ir 1.1"], "band": [[0.0, 0.0], [0.1, 0.46], [0.1, 0.37], [0.5, 0.78], [1.2, 1.19], [1.5, 1.1], [1.6, 0.94], [1.7, 1.11], [2.1, 0.74], [2.3, 0.78], [2.5, 0.62]], "other_bands'_tops_eV": ["2.04 (unfinished)", "2.19 (unfinished)", "2.25 (unfinished)", "2.68 (unfinished)"], "moved_with_spin": false, "rise_in_the_cell's_pressure_from_start_to_top_GPa": 1.02}}, {"cell": 3, "solution_energy_eV": {"r²SCAN": 0.73, "PBEsol": -0.03, "RPBE": 0.49}, "barrier_eV": {"r²SCAN": 0.74, "PBEsol": 0.95, "RPBE": 0.76}, "top_over_the_element_eV": {"r²SCAN": 1.47, "PBEsol": 0.92, "RPBE": 1.25}, "end_over_start_eV": {"r²SCAN": 0.66, "PBEsol": 0.9, "RPBE": 0.71}, "log10_of_the_hop's_rate_per_s": {"100 °C": {"r²SCAN": 2.9, "PBEsol": 0.0, "RPBE": 2.6, "spread": 2.9}, "400 °C": {"r²SCAN": 7.6, "PBEsol": 6.0, "RPBE": 7.5, "spread": 1.6}}, "in_r²SCAN": {"start's_distance_from_the_void_Å": 1.7, "at_the_start": {"neighbours": {"Ir": {"count": 5, "shortest_Å": 2.52, "mean_Å": 2.79}, "Ta": {"count": 9, "shortest_Å": 2.69, "mean_Å": 3.18}}, "charge_e": 0.51, "volume_Å³": 15.9, "moment_μB": 0.0}, "host_atoms_displaced_over_1_Å_at_the_start": {"Ir": 2, "Ta": 3}, "rise_in_the_cell's_pressure_on_insertion_GPa": 0.57, "estimated_change_at_a_relaxed_volume_eV": {"solution_energy": -0.01, "barrier": -0.03}, "at_the_top": {"neighbours": {"Ir": {"count": 6, "shortest_Å": 2.53, "mean_Å": 2.79}, "Ta": {"count": 6, "shortest_Å": 2.66, "mean_Å": 3.01}}, "charge_e": 0.45, "volume_Å³": 15.6, "moment_μB": 0.0}, "moving_most_across_the_top": "Ir, 6.7 Å from the guest", "at_the_end": {"neighbours": {"Ir": {"count": 6, "shortest_Å": 2.55, "mean_Å": 2.8}, "Ta": {"count": 6, "shortest_Å": 2.64, "mean_Å": 2.99}}, "charge_e": 0.38, "volume_Å³": 15.8, "moment_μB": 0.0}, "jump_Å": 2.3, "neighbours_left_behind": 7, "other_atoms_that_moved_over_1_Å": ["Ir 2.1", "Ir 1.2", "Ir 1.2"], "band": [[0.0, 0.0], [0.6, 0.25], [1.4, 0.49], [1.8, 0.29], [1.8, 0.54], [2.2, 0.76], [2.3, 0.59]], "other_bands'_tops_eV": ["0.90", "1.62", "1.14 (unfinished)", "1.62 (unfinished)", "2.35 (unfinished)"], "moved_with_spin": false, "rise_in_the_cell's_pressure_from_start_to_top_GPa": 0.76}}], "run_times": ["a search for paths on the learned potential PET-MAD-S 1.6 (101 atoms): 3,698 s on 16 vCPUs (Intel Xeon).", "r²SCAN relaxations and elastic bands in our DFT code, for a guest in a void, 11 runs (101 atoms): 2,042 to 10,779 s each on 16 vCPUs (AMD EPYC, AMD EPYC 9755, Intel Xeon, Intel Xeon 6975P-C, Intel Xeon Platinum 8488C).", "searches for saddles and their ends with a learned potential, and not DFT, 8 runs (101 atoms): 12 to 105 s each on one shared H100.", "searches for lower electronic states, and single points in r²SCAN, PBEsol and RPBE, in our DFT code (101 atoms): 11,493 s on 16 vCPUs (AMD EPYC 9755).", "searches for lower electronic states, and single points in r²SCAN, PBEsol and RPBE, in our DFT code, 6 runs (100 to 101 atoms): 60 to 226 s each on one H100.", "a search for paths on the learned potential PET-MAD-S 1.6, 2 runs (101 atoms): 1,506 to 2,854 s each on 4 vCPUs (AMD EPYC, Intel Xeon).", "r²SCAN relaxations and elastic bands in our DFT code, for a guest in a void, 5 runs (101 atoms): 81 to 175 s each on one H100.", "r²SCAN relaxation of an element's crystal in our DFT code (1 atoms): 20 s on 8 vCPUs (AMD EPYC).", "PBEsol relaxation of an element's crystal in our DFT code (1 atoms): 20 s on 8 vCPUs (AMD EPYC).", "RPBE relaxation of an element's crystal in our DFT code (1 atoms): 13 s on 8 vCPUs (AMD EPYC).", "searches for lower electronic states, and single points in r²SCAN, PBEsol and RPBE, in our DFT code, 2 runs (100 atoms): 58 to 59 s each on one H200."]}